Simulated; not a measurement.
{"formula": "Ba3Al3As5", "space_group": "R-3c", "property": "point defect", "of": {"defect": "O on As's site", "site": ["As", "18e", 0.6306, 0, 0.25]}, "method": {"name": "r²SCAN+rVV10 supercell at one k-point, searched from several starting structures in PBEsol, corrected for its size, and set against HSE06's band edges", "program": "VASP 6.6.1, with our DFT code for the band edges and the permittivity, and pydefect 0.10.1 for the correction"}, "notes": ["O₂ is taken as no richer than at 1000 K and 1 bar, and all else is at 0 K.", "Only the nearest neighbours are listed, so longer bonds may be left out.", "The remaining notes are on the crystal's structure and ground state.", "The gap in r²SCAN+rVV10 is typically 20 to 30% too narrow, by our tests."], "caution": "Some of these results are doubtful; see the notes after them.", "structure": {"cell": {"a": 14.969, "c": 29.713}, "sites": [["Ba", "6a", 0, 0, 0.25], ["Ba", "12c", 0, 0, 0.1017], ["Ba", "36f", 0.0243, 0.472, 0.3272], ["Al", "18e", 0.271, 0, 0.25], ["Al", "36f", 0.0315, 0.4767, 0.0489], ["As", "18e", 0.6306, 0, 0.25], ["As", "36f", 0.0393, 0.2237, 0.9313], ["As", "36f", 0.0633, 0.1988, 0.3117]], "relaxed_in": "r²SCAN+rVV10", "starting_structure": "a measured one from the Crystallography Open Database"}, "values": {"host_band_gap_eV": 1.95, "stable_charges": [1, -1], "transition_levels": [{"charges": "+1/-1", "above_valence_band_eV": 1.49, "below_conduction_band_eV": 0.46}], "formation_energy_with_fermi_level_at_valence_band_top_eV": {"+1": 0.15, "0": 1.92, "-1": 3.12}, "formation_energy_with_fermi_level_in_mid_gap_eV": 1.12, "growth_for_these_energies": {"favours_the_defect": "most", "chemical_potentials_from_elements_at_0_K_eV": {"O": -5.62, "As": -1.3}, "in_equilibrium_with": ["elemental Al", "solid Ba₃Al₂As₄ from the Materials Project", "solid Al₂O₃ from the Materials Project"]}, "capture_of_a_carrier": {"charge_before": -1, "captures": "hole", "zero_phonon_line_eV": 1.2, "relaxation_energy_eV": 0.55, "mean_phonon_energy_meV": 30, "huang_rhys_factor": 18.4, "classical_barrier_to_nonradiative_capture_eV": 0.2, "emission_peak_if_radiative_eV": 0.66, "emission_width_at_300_K_eV": 0.42}}, "ground_state": {"method": "r²SCAN+rVV10", "program": "our DFT code", "energy_above_hull_meV_per_atom": 0, "magnetic_order": "none"}, "notes_on_the_results": {"notes": ["Charges from +1 to −1 were calculated, in a supercell of 66 atoms whose images lie 13.1 Å apart. There, at one mean-value k-point, away from Γ, VASP relaxed 13 defect structures with PBEsol, and then, with r²SCAN+rVV10, the best at each charge that the defect held. A relaxation stops, often at its first step in the second functional, once it is predicted to gain under 4 meV more in the first or 8 meV in the second, and that gain is counted. One that runs out of steps may have up to 50 meV left. The size correction (after Kumagai and Oba) uses a static permittivity of 16.1. Of three sites it is on the one that is lowest at a charge of +1, by 0.26 and 0.98 eV in PBEsol. Its other charges were started only there, and on another site its levels may differ.", "Aligned by the mean electrostatic potential, HSE06's valence-band top lies 0.22 eV below r²SCAN+rVV10's, and its conduction-band bottom 0.13 eV above r²SCAN+rVV10's, whose gap is 1.60 eV with the supercell's settings. Unless it is said below, a deep level stays put while those edges move, so its depth changes by that edge's shift.", "The level (+1/−1) takes more than one electron at once (negative U), and there the charge 0 lies 0.28 eV higher.", "At a charge of +1, it has 2 Al at 1.77 Å, where As had 2 Al at 2.41 Å, and lies 1.1 Å off the site. At a charge of −1, it has 2 Al at 1.76 to 1.81 Å, where As had 2 Al at 2.41 Å, and lies 1.1 Å off the site, and one Al atom has moved 1.5 Å towards the defect's site.", "At a charge of −1 the defect can capture a hole from the valence-band top, which frees 1.20 eV. The atoms then move, by 4.9 amu^½ Å in mass-weighted distance, and give 0.55 eV to phonons, so the emission peaks at 0.66 eV. Of that relaxation, 0.09 eV is the correction for the cell's size, mostly for the ions' polarisation beyond it. The motion and its forces are only those within the cell. By the forces that set off that motion, the phonons' mean energy is 30 meV, and so the Huang–Rhys factor is 18. That makes the band 0.30 eV wide at half its height in the cold, and 0.42 eV at 300 K. The two states' parabolas cross 0.20 eV up, which is the classical barrier to capture without light. Any error in HSE06's gap passes into these energies. This capture is at the level (0/−1), 1.20 eV above the valence-band top and 0.74 eV below the conduction-band bottom. That isn't among the levels above, since the state at a charge of 0 misses being stable by 0.28 eV where it comes nearest. In that state, with one unpaired electron and 40% of the atoms' spin on one Al and one O, it has 2 Al at 1.77 Å, where As had 2 Al at 2.41 Å, and lies 1.0 Å off the site, and one Al atom has moved 1.0 Å towards the defect's site. Stiff modes rule the phonons' mean energy, so the Huang–Rhys factor is a lower bound. In our tests in GaN, this method's emission peaks were 0.15 to 0.9 eV too low."], "on_the_method": {"known_error": "Twenty donors' levels were 0.15 eV from measured ones on average, but the seven deeper than 0.1 eV were 0.4 off and the worst 1.4; formation energies were 0.5 eV off for Schottky and Frenkel pairs, nearly all in halides, and a like calculation of neutral oxygen vacancies was 0.8 eV off."}}, "run_times": {"this_property": ["Our DFT code, r²SCAN single point, 2 runs (66 atoms): 17 s (9 k-points) and 25 s (3×3×3 k-mesh) on 16 vCPUs (AMD EPYC).", "Our DFT code, r²SCAN single point with band energies, 3 runs (66 atoms): from 31 s (16 k-points, bands at 4 k-points) to 75 s (9 k-points, bands at 25 k-points) on 16 vCPUs (AMD EPYC), summing to 2.9 min.", "Our DFT code, HSE06 single point (66 atoms, 4 k-points): 9.6 min on 32 vCPUs (AMD EPYC).", "Our DFT code, r²SCAN DFPT Γ-point phonons, permittivity and Born charges with their ground state (66 atoms, 2×2×2 k-mesh, further k-points of its own for the field's response): 7.6 min on 16 vCPUs (AMD EPYC).", "pydefect, finite-size charge corrections, 13 runs: 3 to 5 s each on 4 vCPUs (Intel Xeon), summing to 43 s.", "Its runs, timed or not, include those on the perfect crystal, and any on an element, but not those behind its hull of competing phases."]}}